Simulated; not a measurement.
{"formula": "AgRhCl4", "space_group": "C2/m", "property": "orbital make-up of the electronic states", "method": {"name": "r²SCAN+rVV10, with Löwdin's projections of the states", "program": "our DFT code", "known_error": "In our tests on 61 crystals, our DFT code and VASP agreed within 0.05 eV on a centre and 1 point on a share nine times in ten, but another choice of orbitals often changes a share by 10 to 60% of itself, and typically moves a centre by 0.1 eV, or by 0.3 for an early metal's d and 0.7 for a metal's p."}, "notes": ["Our DFT code projects the states on free atoms' orbitals, made orthogonal by Löwdin's method, and our own script averages over energy, so counts and shares are approximate.", "A shell's centre is the mean energy of the middle 80% of its filled states, over all its element's atoms, and its marks are the means around their 10% and 90% points. Its count includes its share of the bonds, so a formally empty shell has one too.", "Energies are from the valence-band top, and states are counted down to −12 eV, or −17 for Cl 3p. A shell may have gaps between its marks, so its centre is a mean and needn't be a level. Weight in a distant band can pull a mark far out, and the centre too.", "The shares of the highest filled and the lowest empty state are means over any states that are degenerate with them. Those within 0.3 eV can differ, since a flatter band nearby can outweigh that state.", "The rest of the states lies in shells that aren't named, such as most elements' outer s, or in no orbital, as between the atoms. Most metals' empty p shells aren't projected on, so their neighbours' counts and shares take in part of that weight.", "The remaining notes are on the crystal's structure and ground state.", "r²SCAN+rVV10 puts Cu's and Ag's filled d levels too high, so such a compound's gap is typically 1 to 2 eV too narrow, and can close."], "structure": {"cell": {"a": 10.988, "b": 3.526, "c": 6.916, "beta": 103.11}, "sites": [["Ag", "2a", 0, 0, 0], ["Rh", "2d", 0, 0.5, 0.5], ["Cl", "4i", 0.1197, 0, 0.4138], ["Cl", "4i", 0.3739, 0, 0.1759]], "relaxed_in": "r²SCAN+rVV10", "starting_structure": "a calculated one from the Alexandria database"}, "values": {"filled_shells": {"Ag 4d": {"electrons_per_atom": 9.9, "centre_eV": -2.17, "lower_mark_eV": -3.8, "upper_mark_eV": -0.8}, "Rh 4d": {"electrons_per_atom": 7.6, "centre_eV": -3.08, "lower_mark_eV": -5.9, "upper_mark_eV": -1.2}, "Cl 3p": {"electrons_per_atom": 5.3, "centre_eV": -3.8, "lower_mark_eV": -5.9, "upper_mark_eV": -1.2}}, "shares_within_0.3_eV_of_the_valence_band_top_percent": {"Cl 3p": 51, "Ag 4d": 37, "Rh 4d": 11, "the rest": 1}, "shares_within_0.3_eV_of_the_conduction_band_bottom_percent": {"Rh 4d": 53, "Cl 3p": 41, "Ag 4d": 1, "the rest": 6}, "shares_of_the_highest_filled_state_percent": {"Cl 3p": 60, "Ag 4d": 26, "Rh 4d": 14}, "shares_of_the_lowest_empty_state_percent": {"Rh 4d": 56, "Cl 3p": 37, "Ag 4d": 1, "the rest": 6}}, "ground_state": {"method": "r²SCAN+rVV10", "program": "our DFT code", "energy_above_hull_meV_per_atom": 41, "magnetic_order": "none"}, "run_times": {"this_property": ["Our DFT code, r²SCAN+rVV10 single point with density of states (6 atoms, 405 k-points, 2,601-point k-mesh for the density of states): 29 s on 16 vCPUs (Intel Xeon)."]}}